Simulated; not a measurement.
{"formula": "Ni2Cu3", "space_group": "R-3m", "property": "altermagnetism and spin splitting", "method": {"name": "r²SCAN", "program": "dft", "known_error": "Its classing of a given order agreed with a second analysis for all 137 antiferromagnets in our tests, so it is as sure as the calculated order and structure."}, "notes": ["The remaining notes are on the crystal's structure and ground state.", "r²SCAN can give a metal moments that are too large, or that the real one lacks, and can choose the wrong order."], "caution": "The crystal's structure or ground state is in some doubt; see the notes after the results.", "values": {"is_altermagnet": false, "largest_spin_moment_within_a_sphere_μB": 0.71}, "structure": {"cell": {"a": 2.495, "c": 30.722}, "sites": [["Ni", "6c", 0, 0, 0.1986], ["Cu", "3a", 0, 0, 0], ["Cu", "6c", 0, 0, 0.4012]], "relaxed_in": "r²SCAN", "starting_structure": "a calculated one from the Alexandria database"}, "ground_state": {"method": "r²SCAN", "program": "dft", "energy_above_hull_meV_per_atom": 25, "magnetic_order": "antiferromagnetic", "kind_of_order_is_decided_in_this_method": false}, "notes_on_the_results": {"notes": ["In the calculated order, spins are parallel out to 8.26 Å, and opposed in all of the Ni–Ni pairs at 8.40 Å and in none at 8.64 Å. The real crystal's pattern can be another.", "It isn't an altermagnet, since a translation takes one spin's atoms to the other's, which makes the two spins' bands the same at every k-point. None of the orders that were searched is one.", "The remaining notes are on the crystal's structure and ground state.", "The magnetic order is undecided, since the lowest states are too close to rank with confidence."]}}